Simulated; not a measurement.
{"formula": "Hf5VRh4", "space_group": "P4/mmm", "property": "magnetic ground state among collinear orders", "method": {"name": "r²SCAN", "program": "dft", "known_error": "On metals of V to Ni other than oxides and halides in our tests, it told rightly whether a magnet has a net moment or is an antiferromagnet in 82 of 96, made strong magnets' net moments 14% too large on average, and gave moments to 13 of 22 that have no magnetic order. Its competing phases and elements may have used any of our builds. Put on one zero, their energies agreed within 0.13 meV per atom in nine of ten, but about one magnetic run in fifty ended in another state."}, "notes": ["The moments are spins alone, and a site's is that within a sphere whose radius is about 0.4 of its atom's shortest bond.", "A label such as Hf3 counts that element's sites, in the structure's order.", "The values with spin–orbit coupling rest on a further run, with no atom moved and the spins started along c. All the others leave it out.", "Plain r²SCAN's moments in the antiferromagnetic metals that we tested were about right where the measured ones are large, but 1 to 2 μB too high where those are about 2 μB or less. Plain r²SCAN also gives moments, small or large, to many metals that have no magnetic order."], "caution": "Some of these results are doubtful; see the notes after them.", "structure": {"cell": {"a": 3.308, "c": 15.878}, "sites": [["Hf", "1a", 0, 0, 0], ["Hf", "2g", 0, 0, 0.1983], ["Hf", "2g", 0, 0, 0.3975], ["V", "1d", 0.5, 0.5, 0.5], ["Rh", "2h", 0.5, 0.5, 0.0982], ["Rh", "2h", 0.5, 0.5, 0.2937]], "relaxed_in": "r²SCAN", "starting_structure": "a calculated one from the Alexandria database"}, "values": {"magnetic_order": "antiferromagnetic", "kind_of_order_is_decided_in_this_method": true, "net_moment_μB_per_formula_unit": 0.0, "site_moments_μB": {"Hf3": [0.04, -0.04], "V": [1.82, -1.82]}, "with_spin_orbit": {"sizes_of_spin_moments_μB": {"V": 1.81}}, "without_it_on_the_same_k_points": {"sizes_of_spin_moments_μB": {"V": 1.82}}, "list_of_orders": [{"order": "the ground state's order (spins opposed in half of the V–V pairs at 3.31 Å, half at 4.68 Å and all at 15.83 Å)", "energy_meV_per_magnetic_atom": -21}, {"order": "spins opposed in half of the V–V pairs at 3.31 Å, half at 4.68 Å and none at 15.83 Å", "energy_meV_per_magnetic_atom": -19.1}, {"order": "spins opposed in half of the V–V pairs at 3.31 Å, half at 4.68 Å and half at 15.83 Å", "energy_meV_per_magnetic_atom": -18.9}, {"order": "parallel spins", "energy_meV_per_magnetic_atom": 0}, {"order": "spins opposed in all of the V–V pairs at 3.31 Å, none at 4.68 Å and all at 15.83 Å", "energy_meV_per_magnetic_atom": 15.5}]}, "ground_state": {"method": "r²SCAN", "program": "dft", "energy_above_hull_meV_per_atom": 34}, "notes_on_the_results": {"notes": ["By their coarse meshes of k-points, the list's energies can be several meV off.", "Spins are opposed in half of the V–V pairs at 3.31 Å and in half at 4.68 Å. The spins form (112) layers 2.2 Å apart, two up and two down.", "This is the lowest state found from ten collinear starts. The list's distances and energies, per V, are from rougher runs with fewer k-points, on the structure relaxed from parallel spins. With the two compared states relaxed and with the full k-points, this state lies 44 meV per V below parallel spins. The list leaves out further states, from +0.8 up.", "In its magnetic order, a distortion shifts atoms by up to 0.03 Å, which is averaged out in the structure that is given."]}}